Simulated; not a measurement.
{"formula": "BaSi", "space_group": "Cmcm", "property": "plasma frequency and Fermi velocity", "method": {"name": "r²SCAN", "program": "The DFT code and BoltzTraP2 26.3.1", "known_error": "In our tests on 28 metals, its plasma frequencies missed the measured ones by 13% in the median and were mostly too high, most of all in the magnets Fe and FeSn, at 1.7 and 2.6 times the measured."}, "notes": ["BoltzTraP2 interpolated the bands from 6960 irreducible k-points. The sums over the Fermi surface are at 300 K, without spin–orbit coupling. The plasma frequency is Drude's, unscreened. All electrons are taken to have one mean free path λ, which isn't calculated. Correlations that make electrons heavier are left out.", "The remaining notes are on the crystal's structure and ground state.", "A crystal with this formula and space group has been made, but this one began from another, predicted structure, and needn't have the same arrangement of atoms."], "structure": {"cell": {"a": 5.108, "b": 13.902, "c": 7.132}, "sites": [["Ba", "4c", 0, 0.0548, 0.25], ["Ba", "4c", 0, 0.7754, 0.25], ["Si", "8f", 0, 0.4194, 0.0781]], "relaxed_in": "r²SCAN", "starting_structure": "a calculated one from the Alexandria database"}, "values": {"plasma_frequency_eV": 1.81, "rms_fermi_velocity_1e5_m_per_s": 3.24, "resistivity_times_mean_free_path_1e-16_ohm_m2": 52.6, "lowest_plasma_frequency_eV": 1.35, "highest_plasma_frequency_eV": 2.12, "resistivity_times_mean_free_path_along_best_axis_1e-16_ohm_m2": 37.8, "resistivity_times_mean_free_path_along_worst_axis_1e-16_ohm_m2": 83.2}, "ground_state": {"method": "r²SCAN", "program": "dft", "energy_above_hull_meV_per_atom": 13, "magnetic_order": "none"}, "notes_on_the_results": {"notes": ["The plasma frequency is 2.12 eV along a, 1.88 along c and 1.35 along b, with a root mean square of 1.81. On their own k-mesh, these sums have 0.38 states per eV and atom at the Fermi level.", "The resistivity times λ is 37.8 × 10⁻¹⁶ Ω m² along a, 53.8 along c and 83.2 along b, with a harmonic mean of 52.6.", "The remaining notes are on the crystal's structure and ground state.", "The crystal lies 13 meV per atom above another structure of this formula, a measured one (COD 2311051) in space group Cmcm too but with its atoms arranged differently."]}, "run_times": {"this_property": ["r²SCAN single point with band energies (8 atoms, 192 k-points, bands at 70 k-points): 30 s on 4 vCPUs (Intel Xeon).", "r²SCAN single point with band energies, 12 runs (8 atoms, 192 k-points): from 7 s (bands at 168 k-points) to 2.3 min (bands at 2,320 k-points) on 16 vCPUs, summing to 7.0 min.", "BoltzTraP2, band interpolation and Boltzmann transport, 5 runs (8 atoms): from 2 s (4 bands, 70 irreducible k-points) to 37 s (5 bands, 2,520 irreducible k-points) on 4 vCPUs (AMD EPYC), summing to 49 s.", "BoltzTraP2, band interpolation and Boltzmann transport (8 atoms, 5 bands, 6,960 irreducible k-points): 2.4 min on 32 vCPUs (AMD EPYC).", "Together these used 3.2 vCPU-hours."]}}